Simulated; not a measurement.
{"series": "Displacing an atom X, bonded to 4 A, in crystals AX of the wurtzite structure, with the kick's direction fixed (random direction 2, along [−0.37 1 −0.63 0.32], 20° from pointing at a bonded neighbour)", "what_changes": "the crystal", "about": "These values are gathered from the members' own records, and the series may have further members that aren't given here. A pair of members is compared in the methods that have both. The methods disagree on it if two put it in opposite orders, each by more than any stated margin, and it's otherwise too close to tell if one is within that margin. Signs are counted likewise. A percentage is null where the mean size is within the margin. Agreement between methods doesn't show that they're right.", "quantities": [{"quantity": "the threshold displacement energy for any lasting damage, in eV", "methods_and_checks": ["Molecular dynamics in r²SCAN, in VASP, from rest, in cells of about 140 to 200 atoms. The damage may be among any of the crystal's elements, and not only the struck one. In tetrahedral semiconductors this method passed its check against measurements. It sets r²SCAN's least threshold for a vacancy and an interstitial, over 10 to 16 directions, against one study's least threshold for each atom, as measured by irradiation with electrons: Si in Si, 10.4 against 12.9 eV (−19%, Loferski and Rappaport, Phys. Rev. 111, 432 (1958)); Ge in Ge, 9.52 against 14.5 eV (−34%, Loferski and Rappaport, Phys. Rev. 111, 432 (1958)); C in diamond, 31.1 against 35 eV (−11%, Phys. Rev. B 14, 3690 (1976)); C in SiC (3C), 18 against 21 eV (−14%, Limoge, C. R. Physique 9, 370 (2008)); As in GaAs, 10.4 against 10 eV (+4%, Barry et al., IEEE Trans. Nucl. Sci. 37, 1726 (1990)); P in InP, 10.4 against 8 eV (+30%, Massarani and Bourgoin, Phys. Rev. B 34, 2470 (1986)); Ga in GaN, 23.7 against 19 eV (+25%, IEEE Trans. Nucl. Sci. (2002)). The median error is 19%, against a pass mark of 25%. Of the 13 pairs whose measured values differ by a factor of 1.5 or more, 11 are in the right order, against a mark of 80%, and the error in their log ratios is 32% of those ratios' size, against a mark of 50%. Our rule for an empty site was changed after InP's first results had been seen. That is 7 of the 14 atoms that were planned, and the rest were left out for their cost and their little use in chips. Indium in InP wasn't among them, as its two measurements disagree (3 to 4 eV, and 6.7), but our 10.4 eV is at least 55% over both, and with 6.7 the pairs' order would just miss its mark. Our damage may be among any element and has to last only a picosecond or less, whereas a measurement is put down to one element, and sees only defects that last far longer."], "members": [{"member": "N in AlN", "r²SCAN": 37.4}, {"member": "N in GaN", "note": "In this direction the damage was watched three times as long as in others, since that of one kick had healed, or seemed to change, after the usual time.", "r²SCAN": 34.2}]}, {"quantity": "the threshold displacement energy for a vacancy and an interstitial, in eV", "methods_and_checks": ["Molecular dynamics in r²SCAN, in VASP, from rest, in cells of about 140 to 200 atoms. The damage may be among any of the crystal's elements, and not only the struck one. In tetrahedral semiconductors this method passed its check against measurements. It sets r²SCAN's least threshold for a vacancy and an interstitial, over 10 to 16 directions, against one study's least threshold for each atom, as measured by irradiation with electrons: Si in Si, 10.4 against 12.9 eV (−19%, Loferski and Rappaport, Phys. Rev. 111, 432 (1958)); Ge in Ge, 9.52 against 14.5 eV (−34%, Loferski and Rappaport, Phys. Rev. 111, 432 (1958)); C in diamond, 31.1 against 35 eV (−11%, Phys. Rev. B 14, 3690 (1976)); C in SiC (3C), 18 against 21 eV (−14%, Limoge, C. R. Physique 9, 370 (2008)); As in GaAs, 10.4 against 10 eV (+4%, Barry et al., IEEE Trans. Nucl. Sci. 37, 1726 (1990)); P in InP, 10.4 against 8 eV (+30%, Massarani and Bourgoin, Phys. Rev. B 34, 2470 (1986)); Ga in GaN, 23.7 against 19 eV (+25%, IEEE Trans. Nucl. Sci. (2002)). The median error is 19%, against a pass mark of 25%. Of the 13 pairs whose measured values differ by a factor of 1.5 or more, 11 are in the right order, against a mark of 80%, and the error in their log ratios is 32% of those ratios' size, against a mark of 50%. Our rule for an empty site was changed after InP's first results had been seen. That is 7 of the 14 atoms that were planned, and the rest were left out for their cost and their little use in chips. Indium in InP wasn't among them, as its two measurements disagree (3 to 4 eV, and 6.7), but our 10.4 eV is at least 55% over both, and with 6.7 the pairs' order would just miss its mark. Our damage may be among any element and has to last only a picosecond or less, whereas a measurement is put down to one element, and sees only defects that last far longer."], "members": [{"member": "N in AlN", "r²SCAN": 37.4}, {"member": "N in GaN", "note": "In this direction the damage was watched three times as long as in others, since that of one kick had healed, or seemed to change, after the usual time.", "r²SCAN": 34.2}]}, {"quantity": "the energy stored in the relaxed damage that the weakest damaging kick leaves, in eV", "methods_and_checks": ["Single points in VASP, without spin, on the damage that r²SCAN's molecular dynamics left, relaxed in r²SCAN. The members' damage may be of different kinds. These energies haven't been checked against measurements."], "members": [{"member": "N in AlN", "r²SCAN": 9.42, "PBEsol": 8.65, "RPBE": 8.99, "HSE06": 9.16}, {"member": "N in GaN", "note": "In this direction the damage was watched three times as long as in others, since that of one kick had healed, or seemed to change, after the usual time.", "r²SCAN": 8.41, "PBEsol": 7.7, "RPBE": 7.93, "HSE06": 8.34}], "agreement": {"margin": 0.2, "all methods": {"on_each_member's_sign": {"agree": 2, "disagree": 0}, "on_each_pair's_order": {"agree": 1, "disagree": 0}}, "PBEsol against r²SCAN": {"on_each_member's_sign": {"agree": 2, "disagree": 0}, "on_each_pair's_order": {"agree": 1, "disagree": 0}, "mean_difference": -0.74, "mean_absolute_difference_as_percent_of_the_mean_size": 8.3, "mean_absolute_difference_in_changes_between_members_as_percent_of_their_mean_size": 5.9}, "RPBE against r²SCAN": {"on_each_member's_sign": {"agree": 2, "disagree": 0}, "on_each_pair's_order": {"agree": 1, "disagree": 0}, "mean_difference": -0.455, "mean_absolute_difference_as_percent_of_the_mean_size": 5.1, "mean_absolute_difference_in_changes_between_members_as_percent_of_their_mean_size": 5.0}, "HSE06 against r²SCAN": {"on_each_member's_sign": {"agree": 2, "disagree": 0}, "on_each_pair's_order": {"agree": 1, "disagree": 0}, "mean_difference": -0.165, "mean_absolute_difference_as_percent_of_the_mean_size": 1.9, "mean_absolute_difference_in_changes_between_members_as_percent_of_their_mean_size": 18.8}}}]}